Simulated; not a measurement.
{"formula": "BaNi2As2", "space_group": "I4/mmm", "property": "plasma frequency and Fermi velocity", "method": {"name": "r²SCAN", "program": "The DFT code and BoltzTraP2 26.3.1", "known_error": "In our tests on 28 metals, its plasma frequencies missed the measured ones by 13% in the median and were mostly too high, most of all in the magnets Fe and FeSn, at 1.7 and 2.6 times the measured."}, "notes": ["BoltzTraP2 interpolated the bands from 187 irreducible k-points. The sums over the Fermi surface are at 300 K, without spin–orbit coupling. The plasma frequency is Drude's, unscreened. All electrons are taken to have one mean free path λ, which isn't calculated. Correlations that make electrons heavier are left out."], "values": {"plasma_frequency_eV": 4.55, "rms_fermi_velocity_1e5_m_per_s": 4.78, "resistivity_times_mean_free_path_1e-16_ohm_m2": 11.7, "lowest_plasma_frequency_eV": 2.64, "highest_plasma_frequency_eV": 5.25, "resistivity_times_mean_free_path_along_best_axis_1e-16_ohm_m2": 8.95, "resistivity_times_mean_free_path_along_worst_axis_1e-16_ohm_m2": 31.3}, "measured": ["The measured plasma energy is about 4.33 eV, in the basal plane, from the sum rule up to 7,500 cm⁻¹, at 300 K, by optical reflectance, on a single crystal (Chen et al., arXiv:0905.0841, 2009).", "Measured: plasma energy 4.67 eV (single crystal, in the basal plane, 300 K, reflectance)."], "structure": {"cell": {"a": 4.098, "c": 11.968}, "sites": [["Ba", "2a", 0, 0, 0], ["Ni", "4d", 0, 0.5, 0.25], ["As", "4e", 0, 0, 0.3438]], "relaxed_in": "r²SCAN", "starting_structure": "a calculated one from the Materials Project"}, "ground_state": {"method": "r²SCAN", "program": "dft", "energy_above_hull_meV_per_atom": 0, "magnetic_order": "none"}, "notes_on_the_results": {"notes": ["The plasma frequency is 5.25 eV in the ab plane and 2.64 along c, with a root mean square of 4.55.", "The resistivity times λ is 8.95 × 10⁻¹⁶ Ω m² in the ab plane and 31.3 along c, with a harmonic mean of 11.7."]}, "run_times": {"this_property": ["r²SCAN single point with band energies, 3 runs (5 atoms, 512 k-points): from 15 s (bands at 87 k-points) to 25 s (bands at 320 k-points) on 4 vCPUs (AMD EPYC), summing to 60 s.", "BoltzTraP2, band interpolation and Boltzmann transport, 2 runs (5 atoms, 4 bands): 5 s (87 irreducible k-points) and 5 s (187 irreducible k-points) on 4 vCPUs (AMD EPYC).", "Together these used 4.7 vCPU-minutes."]}}